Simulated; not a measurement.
{"material": "monolayer ZrS₂ on Ru(10-10)", "family": "contacts to monolayer semiconductors", "design": {"channel": "ZrS2", "contact": "Ru", "face": "(10-10)"}, "system": "monolayer ZrS₂ on Ru(10-10)", "channel": "ZrS₂", "contact": "Ru", "contact_structure": "hcp", "contact_face": "(10-10)", "method": "One unstrained sheet on a slab of the contact, relaxed in r²SCAN+rVV10 by our DFT code, with 0.1 eV of Gaussian smearing, from a structure that the learned potential PET-MAD had chosen and relaxed. The free sheet's HSE06 band edges, with spin–orbit shifts from r²SCAN in VASP, are placed by the electrostatic potential at the sheet's innermost atoms. The values are the cells' weighted mean.", "check_against_measurements": {"summary": "Against published spectra of 18 monolayers on clean conductors (such as those of Bruix et al.), hole barriers were 0.20 eV off (root mean square, and 0.64 at worst), and the change from one channel to another 0.13 eV off, while three monolayer transistors' electron barriers (Xing et al. and Liu et al.) were 0.16 to 0.63 eV under the calculated ones. The change from one contact to another is much less sure: in those spectra it was 0.23 eV off, no better than predicting no change (0.20), and in devices, mostly of thicker flakes that were calculated as one sheet, it was 0.34 eV off against 0.42, a gain that rests on one laboratory's series, with only 5 of 14 large calculated changes measured at half their size or more. One more measured contact gave no result, as its relaxation didn't settle. A later comparison, with one spectrum each of MoSSe, WSSe, PtTe₂, phosphorene, arsenene and PbI₂ (such as that of Sakano et al.), was worse: their hole barriers were 0.38 eV off (0.73 for phosphorene), and a change of channel 0.41 eV, against 0.73 for predicting none. Beyond those, only the dichalcogenides of Mo and W, PtSe₂, InSe and GaSe were compared. The other properties, the metallic compounds and most of the other contacts weren't.", "properties": {"electron barrier": {"bar": "missed, with an error of 0.23 eV in a change of contact in spectra, against 0.20 for predicting no change, though it met the bar in devices and, over all the spectra, for a change of channel", "least_change_taken_as_resolved": "0.45 eV"}, "hole barrier": {"bar": "missed, with an error of 0.23 eV in a change of contact in spectra, against 0.20 for predicting no change, though it met the bar in devices and, over all the spectra, for a change of channel", "least_change_taken_as_resolved": "0.45 eV"}}, "failed": {"a barrier's change between two contacts, against spectra": "an error in a change of 0.23 eV, against a bar of 0.40 and 0.20 for predicting no change, though it beat that against devices"}}, "limits": "This is an ideal, clean and static contact to an undoped sheet, unlike a metal that is evaporated straight onto one. The free sheet's edges are moved rigidly, which leaves out the contact's screening of the gap and the mixing of their states. Barriers read from transistors can be far lower. Only pure Fe, Co and Ni have spin, and no charge density wave is looked for, though a contact's free top layer can relax into one. The sheet can shift one thin slab's work function by up to about 0.3 eV.", "caution": "Some of these results are doubtful; see the notes after them.", "definitions": "The electron barrier is the sheet's conduction edge less the Fermi level, and the hole barrier the Fermi level less its valence edge. The spacing is between the two facing planes of atoms. The work of separation parts the two without letting either relax.", "free_sheet": {"structure": "1T", "lattice_A": [3.678, 3.678], "ionisation_energy_eV": 7.059, "electron_affinity_eV": 5.073}, "values": {"electron_barrier_eV": 0.733, "hole_barrier_eV": 1.253, "work_function_of_slab_underside_eV": 4.84, "vacuum_level_change_on_adding_sheet_eV": 0.493, "rigid_work_of_separation_J_per_m2": 2.479, "spacing_between_outer_planes_A": 1.605}, "cells": [{"contact_thickness": "8 planes", "contact_strains": [0.0231, -0.0013], "area_A2": 140.59, "weight": 0.5, "values": {"electron_barrier_eV": 0.745, "hole_barrier_eV": 1.241, "work_function_of_slab_underside_eV": 4.834, "vacuum_level_change_on_adding_sheet_eV": 0.51, "rigid_work_of_separation_J_per_m2": 2.492, "spacing_between_outer_planes_A": 1.601}, "largest_force_eV_per_A": 0.014, "structure_from_learned_potential": {"cell_A": [[-5.517, -9.556, 0.0], [11.034, -6.371, 0.0], [0.0, 0.0, 26.502]], "symbols": ["Zr", "S", "S", "Zr", "S", "S", "Zr", "S", "S", "Zr", "S", "S", "Zr", "S", "S", "Zr", "S", "S", "Zr", "S", "S", "Zr", "S", "S", "Zr", "S", "S", "Zr", "S", "S", "Zr", "S", "S", "Zr", "S", "S", "Ru", "Ru", "Ru", "Ru", "Ru", "Ru", "Ru", "Ru", "Ru", "Ru", "Ru", "Ru", "Ru", "Ru", "Ru", "Ru", "Ru", "Ru", "Ru", "Ru", "Ru", "Ru", "Ru", "Ru", "Ru", "Ru", "Ru", "Ru", "Ru", "Ru", "Ru", "Ru", "Ru", "Ru", "Ru", "Ru", "Ru", "Ru", "Ru", "Ru", "Ru", "Ru", "Ru", "Ru", "Ru", "Ru", "Ru", "Ru", "Ru", "Ru", "Ru", "Ru", "Ru", "Ru", "Ru", "Ru", "Ru", "Ru", "Ru", "Ru", "Ru", "Ru", "Ru", "Ru", "Ru", "Ru", "Ru", "Ru", "Ru", "Ru", "Ru", "Ru", "Ru", "Ru", "Ru", "Ru", "Ru", "Ru", "Ru", "Ru", "Ru", "Ru", "Ru", "Ru", "Ru", "Ru", "Ru", "Ru", "Ru", "Ru", "Ru", "Ru", "Ru", "Ru", "Ru", "Ru"], "positions_A": [[2.069, -20.312, 17.998], [1.884, -18.097, 19.228], [3.988, -19.374, 16.539], [0.275, -17.249, 17.345], [0.14, -15.057, 18.747], [2.325, -16.113, 16.099], [7.561, -23.481, 17.252], [7.775, -21.493, 18.949], [9.5, -22.31, 15.952], [5.767, -20.275, 18.116], [5.689, -18.142, 19.477], [7.224, -18.968, 16.23], [3.814, -17.138, 17.918], [3.743, -14.91, 19.225], [5.766, -16.078, 16.671], [2.026, -13.917, 17.597], [2.07, -11.716, 18.756], [4.068, -13.074, 16.1], [9.304, -20.17, 17.339], [9.564, -18.267, 19.066], [11.205, -19.211, 15.938], [7.572, -17.113, 18.088], [7.515, -14.975, 19.48], [9.004, -15.894, 16.233], [5.707, -13.854, 17.917], [5.575, -11.706, 19.229], [7.732, -12.893, 16.544], [4.032, -10.731, 17.352], [3.908, -8.628, 18.738], [6.238, -9.989, 16.007], [11.087, -17.087, 17.343], [11.463, -15.103, 18.954], [13.034, -16.188, 15.952], [9.404, -13.96, 18.13], [9.434, -11.815, 19.502], [10.971, -12.712, 16.51], [3.231, -11.378, 14.644], [-0.431, -9.312, 14.6], [-4.141, -7.148, 14.51], [4.632, -9.043, 14.704], [0.889, -6.884, 14.539], [-2.764, -4.771, 14.698], [5.953, -6.663, 14.644], [2.333, -4.526, 14.596], [-1.399, -2.393, 14.512], [7.32, -4.225, 14.623], [3.748, -2.161, 15.112], [0.034, -0.019, 14.445], [0.67, -11.552, 13.774], [-2.953, -9.441, 13.844], [4.367, -13.663, 13.817], [2.082, -9.143, 13.782], [-1.615, -7.02, 13.785], [5.739, -11.263, 13.799], [3.442, -6.787, 13.782], [-0.245, -4.647, 13.786], [7.107, -8.893, 13.796], [4.823, -4.36, 13.776], [1.18, -2.278, 13.845], [8.498, -6.505, 13.817], [2.529, -12.609, 12.291], [-1.149, -10.485, 12.291], [-4.828, -8.362, 12.291], [3.908, -10.22, 12.291], [0.23, -8.096, 12.291], [-3.448, -5.972, 12.291], [5.287, -7.831, 12.291], [1.609, -5.707, 12.291], [-2.069, -3.584, 12.291], [6.667, -5.442, 12.291], [2.988, -3.318, 12.291], [-0.69, -1.194, 12.291], [5.517, -3.185, 11.547], [1.839, -1.062, 11.547], [9.195, -5.309, 11.547], [1.379, -10.352, 11.547], [-2.299, -8.229, 11.547], [5.057, -12.476, 11.547], [2.759, -7.963, 11.547], [-0.92, -5.84, 11.547], [6.437, -10.087, 11.547], [4.138, -5.574, 11.547], [0.46, -3.451, 11.547], [7.816, -7.698, 11.547], [7.356, -4.247, 9.945], [3.678, -2.124, 9.945], [0.0, 0.0, 9.945], [3.218, -11.414, 9.945], [-0.46, -9.291, 9.945], [-4.138, -7.167, 9.945], [4.598, -9.025, 9.945], [0.92, -6.902, 9.945], [-2.759, -4.778, 9.945], [5.977, -6.636, 9.945], [2.299, -4.513, 9.945], [-1.379, -2.389, 9.945], [4.828, -4.38, 9.174], [1.149, -2.256, 9.174], [8.506, -6.503, 9.174], [0.69, -11.547, 9.174], [-2.988, -9.423, 9.174], [4.368, -13.67, 9.174], [2.069, -9.158, 9.174], [-1.609, -7.034, 9.174], [5.747, -11.281, 9.174], [3.448, -6.769, 9.174], [-0.23, -4.645, 9.174], [7.126, -8.892, 9.174], [6.667, -5.442, 7.651], [2.988, -3.318, 7.651], [-0.69, -1.194, 7.651], [2.529, -12.609, 7.651], [-1.149, -10.485, 7.651], [-4.828, -8.362, 7.651], [3.908, -10.22, 7.651], [0.23, -8.096, 7.651], [-3.448, -5.972, 7.651], [5.287, -7.831, 7.651], [1.609, -5.707, 7.651], [-2.069, -3.584, 7.651], [4.138, -5.574, 7.0], [0.46, -3.451, 7.0], [7.816, -7.698, 7.0], [5.517, -3.185, 7.0], [1.839, -1.062, 7.0], [9.195, -5.309, 7.0], [1.379, -10.352, 7.0], [-2.299, -8.229, 7.0], [5.057, -12.476, 7.0], [2.759, -7.963, 7.0], [-0.92, -5.84, 7.0], [6.437, -10.087, 7.0]]}, "structure_after_dft": {"cell_A": [[-5.517, -9.556, 0.0], [11.034, -6.371, 0.0], [0.0, 0.0, 26.502]], "symbols": ["Zr", "S", "S", "Zr", "S", "S", "Zr", "S", "S", "Zr", "S", "S", "Zr", "S", "S", "Zr", "S", "S", "Zr", "S", "S", "Zr", "S", "S", "Zr", "S", "S", "Zr", "S", "S", "Zr", "S", "S", "Zr", "S", "S", "Ru", "Ru", "Ru", "Ru", "Ru", "Ru", "Ru", "Ru", "Ru", "Ru", "Ru", "Ru", "Ru", "Ru", "Ru", "Ru", "Ru", "Ru", "Ru", "Ru", "Ru", "Ru", "Ru", "Ru", "Ru", "Ru", "Ru", "Ru", "Ru", "Ru", "Ru", "Ru", "Ru", "Ru", "Ru", "Ru", "Ru", "Ru", "Ru", "Ru", "Ru", "Ru", "Ru", "Ru", "Ru", "Ru", "Ru", "Ru", "Ru", "Ru", "Ru", "Ru", "Ru", "Ru", "Ru", "Ru", "Ru", "Ru", "Ru", "Ru", "Ru", "Ru", "Ru", "Ru", "Ru", "Ru", "Ru", "Ru", "Ru", "Ru", "Ru", "Ru", "Ru", "Ru", "Ru", "Ru", "Ru", "Ru", "Ru", "Ru", "Ru", "Ru", "Ru", "Ru", "Ru", "Ru", "Ru", "Ru", "Ru", "Ru", "Ru", "Ru", "Ru", "Ru", "Ru", "Ru"], "positions_A": [[2.115, -20.337, 18.05], [1.855, -18.103, 19.195], [3.959, -19.322, 16.557], [0.296, -17.24, 17.323], [0.102, -15.045, 18.679], [2.345, -16.078, 16.1], [7.637, -23.526, 17.014], [7.766, -21.559, 18.847], [9.581, -22.161, 15.906], [5.792, -20.277, 18.096], [5.636, -18.166, 19.503], [7.169, -18.942, 16.281], [3.77, -17.068, 17.9], [3.713, -14.889, 19.269], [5.797, -16.091, 16.684], [2.046, -13.927, 17.624], [2.043, -11.683, 18.68], [4.057, -13.108, 16.1], [9.225, -20.134, 17.344], [9.535, -18.25, 19.042], [11.148, -19.18, 15.859], [7.479, -17.062, 18.231], [7.513, -14.915, 19.502], [8.952, -15.856, 16.279], [5.629, -13.848, 17.9], [5.567, -11.672, 19.195], [7.675, -12.885, 16.558], [4.039, -10.753, 17.323], [3.892, -8.621, 18.632], [6.262, -9.99, 15.959], [11.013, -17.039, 17.346], [11.517, -15.063, 18.848], [12.942, -16.334, 15.903], [9.419, -13.995, 18.095], [9.447, -11.828, 19.486], [10.954, -12.698, 16.488], [3.244, -11.393, 14.616], [-0.453, -9.25, 14.633], [-4.126, -7.164, 14.503], [4.615, -9.036, 14.674], [0.888, -6.883, 14.524], [-2.773, -4.77, 14.695], [5.972, -6.67, 14.616], [2.267, -4.537, 14.631], [-1.376, -2.401, 14.504], [7.355, -4.246, 14.682], [3.703, -2.138, 14.895], [0.043, -0.025, 14.485], [0.678, -11.555, 13.787], [-2.964, -9.441, 13.863], [4.36, -13.67, 13.832], [2.085, -9.142, 13.805], [-1.612, -7.011, 13.799], [5.75, -11.277, 13.804], [3.443, -6.79, 13.805], [-0.252, -4.654, 13.798], [7.124, -8.898, 13.804], [4.829, -4.366, 13.788], [1.177, -2.268, 13.863], [8.501, -6.497, 13.832], [2.529, -12.609, 12.296], [-1.149, -10.485, 12.296], [-4.828, -8.362, 12.296], [3.908, -10.22, 12.296], [0.23, -8.096, 12.296], [-3.448, -5.972, 12.296], [5.287, -7.831, 12.296], [1.609, -5.707, 12.296], [-2.069, -3.584, 12.296], [6.667, -5.442, 12.296], [2.988, -3.318, 12.296], [-0.69, -1.194, 12.296], [5.517, -3.185, 11.559], [1.839, -1.062, 11.559], [9.195, -5.309, 11.559], [1.379, -10.352, 11.559], [-2.299, -8.229, 11.559], [5.057, -12.476, 11.559], [2.759, -7.963, 11.559], [-0.92, -5.84, 11.559], [6.437, -10.087, 11.559], [4.138, -5.574, 11.559], [0.46, -3.451, 11.559], [7.816, -7.698, 11.559], [7.356, -4.247, 9.96], [3.678, -2.124, 9.96], [0.0, 0.0, 9.96], [3.218, -11.414, 9.96], [-0.46, -9.291, 9.96], [-4.138, -7.167, 9.96], [4.598, -9.025, 9.96], [0.92, -6.902, 9.96], [-2.759, -4.778, 9.96], [5.977, -6.636, 9.96], [2.299, -4.513, 9.96], [-1.379, -2.389, 9.96], [4.828, -4.38, 9.192], [1.149, -2.256, 9.192], [8.506, -6.503, 9.192], [0.69, -11.547, 9.192], [-2.988, -9.423, 9.192], [4.368, -13.67, 9.192], [2.069, -9.158, 9.192], [-1.609, -7.034, 9.192], [5.747, -11.281, 9.192], [3.448, -6.769, 9.192], [-0.23, -4.645, 9.192], [7.126, -8.892, 9.192], [6.667, -5.442, 7.662], [2.988, -3.318, 7.662], [-0.69, -1.194, 7.662], [2.529, -12.609, 7.662], [-1.149, -10.485, 7.662], [-4.828, -8.362, 7.662], [3.908, -10.22, 7.662], [0.23, -8.096, 7.662], [-3.448, -5.972, 7.662], [5.287, -7.831, 7.662], [1.609, -5.707, 7.662], [-2.069, -3.584, 7.662], [4.138, -5.574, 7.008], [0.46, -3.451, 7.008], [7.816, -7.698, 7.008], [5.517, -3.185, 7.008], [1.839, -1.062, 7.008], [9.195, -5.309, 7.008], [1.379, -10.352, 7.008], [-2.299, -8.229, 7.008], [5.057, -12.476, 7.008], [2.759, -7.963, 7.008], [-0.92, -5.84, 7.008], [6.437, -10.087, 7.008]]}}, {"contact_thickness": "10 planes", "contact_strains": [0.0231, -0.0013], "area_A2": 140.59, "weight": 0.5, "values": {"electron_barrier_eV": 0.721, "hole_barrier_eV": 1.265, "work_function_of_slab_underside_eV": 4.846, "vacuum_level_change_on_adding_sheet_eV": 0.475, "rigid_work_of_separation_J_per_m2": 2.466, "spacing_between_outer_planes_A": 1.609}, "largest_force_eV_per_A": 0.031, "structure_from_learned_potential": {"cell_A": [[-5.517, -9.556, 0.0], [11.034, -6.371, 0.0], [0.0, 0.0, 28.842]], "symbols": ["Zr", "S", "S", "Zr", "S", "S", "Zr", "S", "S", "Zr", "S", "S", "Zr", "S", "S", "Zr", "S", "S", "Zr", "S", "S", "Zr", "S", "S", "Zr", "S", "S", "Zr", "S", "S", "Zr", "S", "S", "Zr", "S", "S", "Ru", "Ru", "Ru", "Ru", "Ru", "Ru", "Ru", "Ru", "Ru", "Ru", "Ru", "Ru", "Ru", "Ru", "Ru", "Ru", "Ru", "Ru", "Ru", "Ru", "Ru", "Ru", "Ru", "Ru", "Ru", "Ru", "Ru", "Ru", "Ru", "Ru", "Ru", "Ru", "Ru", "Ru", "Ru", "Ru", "Ru", "Ru", "Ru", "Ru", "Ru", "Ru", "Ru", "Ru", "Ru", "Ru", "Ru", "Ru", "Ru", "Ru", "Ru", "Ru", "Ru", "Ru", "Ru", "Ru", "Ru", "Ru", "Ru", "Ru", "Ru", "Ru", "Ru", "Ru", "Ru", "Ru", "Ru", "Ru", "Ru", "Ru", "Ru", "Ru", "Ru", "Ru", "Ru", "Ru", "Ru", "Ru", "Ru", "Ru", "Ru", "Ru", "Ru", "Ru", "Ru", "Ru", "Ru", "Ru", "Ru", "Ru", "Ru", "Ru", "Ru", "Ru", "Ru", "Ru", "Ru", "Ru", "Ru", "Ru", "Ru", "Ru", "Ru", "Ru", "Ru", "Ru", "Ru", "Ru", "Ru", "Ru", "Ru", "Ru", "Ru", "Ru", "Ru", "Ru", "Ru", "Ru", "Ru", "Ru"], "positions_A": [[-0.785, -18.766, 19.93], [-0.765, -16.552, 21.068], [1.238, -17.895, 18.424], [-2.764, -15.538, 19.622], [-2.393, -13.582, 21.269], [-0.8, -14.628, 18.272], [4.721, -21.936, 20.465], [4.695, -19.796, 21.822], [6.176, -20.762, 18.546], [2.883, -18.688, 20.232], [2.749, -16.548, 21.566], [4.91, -17.724, 18.896], [1.21, -15.562, 19.702], [1.099, -13.454, 21.073], [3.41, -14.832, 18.344], [-0.776, -12.382, 19.595], [-0.539, -10.388, 21.269], [1.187, -11.255, 18.287], [6.586, -18.799, 20.448], [6.59, -16.668, 21.842], [8.155, -17.534, 18.84], [4.759, -15.586, 20.336], [4.582, -13.376, 21.574], [6.682, -14.644, 18.876], [2.996, -12.528, 19.677], [2.831, -10.328, 21.059], [5.058, -11.402, 18.436], [0.958, -9.078, 19.607], [1.234, -7.175, 21.337], [2.878, -8.111, 18.23], [8.452, -15.567, 20.476], [8.376, -13.427, 21.839], [9.882, -14.279, 18.636], [6.512, -12.415, 20.27], [6.444, -10.182, 21.564], [8.467, -11.367, 19.009], [3.195, -11.449, 16.98], [-0.447, -9.286, 16.923], [-4.159, -7.178, 16.854], [4.573, -9.013, 16.953], [1.015, -6.929, 17.151], [-2.742, -4.797, 16.781], [5.99, -6.598, 16.97], [2.319, -4.514, 16.942], [-1.384, -2.368, 16.832], [7.387, -4.261, 17.017], [3.644, -2.104, 16.876], [-0.014, 0.012, 17.021], [0.68, -11.55, 16.106], [-3.01, -9.425, 16.112], [4.35, -13.67, 16.117], [2.066, -9.161, 16.11], [-1.586, -7.052, 16.174], [5.734, -11.292, 16.149], [3.45, -6.761, 16.099], [-0.198, -4.662, 16.18], [7.128, -8.888, 16.142], [4.834, -4.365, 16.112], [1.144, -2.237, 16.115], [8.497, -6.485, 16.13], [2.529, -12.609, 14.622], [-1.149, -10.485, 14.622], [-4.828, -8.362, 14.622], [3.908, -10.22, 14.622], [0.23, -8.096, 14.622], [-3.448, -5.972, 14.622], [5.287, -7.831, 14.622], [1.609, -5.707, 14.622], [-2.069, -3.584, 14.622], [6.667, -5.442, 14.622], [2.988, -3.318, 14.622], [-0.69, -1.194, 14.622], [5.517, -3.185, 13.866], [1.839, -1.062, 13.866], [9.195, -5.309, 13.866], [1.379, -10.352, 13.866], [-2.299, -8.229, 13.866], [5.057, -12.476, 13.866], [2.759, -7.963, 13.866], [-0.92, -5.84, 13.866], [6.437, -10.087, 13.866], [4.138, -5.574, 13.866], [0.46, -3.451, 13.866], [7.816, -7.698, 13.866], [7.356, -4.247, 12.288], [3.678, -2.124, 12.288], [0.0, 0.0, 12.288], [3.218, -11.414, 12.288], [-0.46, -9.291, 12.288], [-4.138, -7.167, 12.288], [4.598, -9.025, 12.288], [0.92, -6.902, 12.288], [-2.759, -4.778, 12.288], [5.977, -6.636, 12.288], [2.299, -4.513, 12.288], [-1.379, -2.389, 12.288], [4.828, -4.38, 11.53], [1.149, -2.256, 11.53], [8.506, -6.503, 11.53], [0.69, -11.547, 11.53], [-2.988, -9.423, 11.53], [4.368, -13.67, 11.53], [2.069, -9.158, 11.53], [-1.609, -7.034, 11.53], [5.747, -11.281, 11.53], [3.448, -6.769, 11.53], [-0.23, -4.645, 11.53], [7.126, -8.892, 11.53], [6.667, -5.442, 9.943], [2.988, -3.318, 9.943], [-0.69, -1.194, 9.943], [2.529, -12.609, 9.943], [-1.149, -10.485, 9.943], [-4.828, -8.362, 9.943], [3.908, -10.22, 9.943], [0.23, -8.096, 9.943], [-3.448, -5.972, 9.943], [5.287, -7.831, 9.943], [1.609, -5.707, 9.943], [-2.069, -3.584, 9.943], [4.138, -5.574, 9.178], [0.46, -3.451, 9.178], [7.816, -7.698, 9.178], [5.517, -3.185, 9.178], [1.839, -1.062, 9.178], [9.195, -5.309, 9.178], [1.379, -10.352, 9.178], [-2.299, -8.229, 9.178], [5.057, -12.476, 9.178], [2.759, -7.963, 9.178], [-0.92, -5.84, 9.178], [6.437, -10.087, 9.178], [5.977, -6.636, 7.651], [2.299, -4.513, 7.651], [-1.379, -2.389, 7.651], [7.356, -4.247, 7.651], [3.678, -2.124, 7.651], [0.0, 0.0, 7.651], [3.218, -11.414, 7.651], [-0.46, -9.291, 7.651], [-4.138, -7.167, 7.651], [4.598, -9.025, 7.651], [0.92, -6.902, 7.651], [-2.759, -4.778, 7.651], [3.448, -6.769, 7.0], [-0.23, -4.645, 7.0], [7.126, -8.892, 7.0], [4.828, -4.38, 7.0], [1.149, -2.256, 7.0], [8.506, -6.503, 7.0], [0.69, -11.547, 7.0], [-2.988, -9.423, 7.0], [4.368, -13.67, 7.0], [2.069, -9.158, 7.0], [-1.609, -7.034, 7.0], [5.747, -11.281, 7.0]]}, "structure_after_dft": {"cell_A": [[-5.517, -9.556, 0.0], [11.034, -6.371, 0.0], [0.0, 0.0, 28.842]], "symbols": ["Zr", "S", "S", "Zr", "S", "S", "Zr", "S", "S", "Zr", "S", "S", "Zr", "S", "S", "Zr", "S", "S", "Zr", "S", "S", "Zr", "S", "S", "Zr", "S", "S", "Zr", "S", "S", "Zr", "S", "S", "Zr", "S", "S", "Ru", "Ru", "Ru", "Ru", "Ru", "Ru", "Ru", "Ru", "Ru", "Ru", "Ru", "Ru", "Ru", "Ru", "Ru", "Ru", "Ru", "Ru", "Ru", "Ru", "Ru", "Ru", "Ru", "Ru", "Ru", "Ru", "Ru", "Ru", "Ru", "Ru", "Ru", "Ru", "Ru", "Ru", "Ru", "Ru", "Ru", "Ru", "Ru", "Ru", "Ru", "Ru", "Ru", "Ru", "Ru", "Ru", "Ru", "Ru", "Ru", "Ru", "Ru", "Ru", "Ru", "Ru", "Ru", "Ru", "Ru", "Ru", "Ru", "Ru", "Ru", "Ru", "Ru", "Ru", "Ru", "Ru", "Ru", "Ru", "Ru", "Ru", "Ru", "Ru", "Ru", "Ru", "Ru", "Ru", "Ru", "Ru", "Ru", "Ru", "Ru", "Ru", "Ru", "Ru", "Ru", "Ru", "Ru", "Ru", "Ru", "Ru", "Ru", "Ru", "Ru", "Ru", "Ru", "Ru", "Ru", "Ru", "Ru", "Ru", "Ru", "Ru", "Ru", "Ru", "Ru", "Ru", "Ru", "Ru", "Ru", "Ru", "Ru", "Ru", "Ru", "Ru", "Ru", "Ru", "Ru", "Ru", "Ru", "Ru"], "positions_A": [[-0.776, -18.775, 19.933], [-0.76, -16.537, 21.038], [1.228, -17.932, 18.414], [-2.808, -15.504, 19.75], [-2.318, -13.502, 21.196], [-0.974, -14.814, 18.189], [4.674, -21.899, 20.554], [4.699, -19.753, 21.822], [6.174, -20.717, 18.612], [2.813, -18.694, 20.192], [2.74, -16.522, 21.506], [4.872, -17.731, 18.895], [1.203, -15.592, 19.656], [1.074, -13.459, 20.944], [3.441, -14.832, 18.314], [-0.697, -12.46, 19.306], [-0.563, -10.49, 21.168], [1.266, -11.068, 18.244], [6.607, -18.828, 20.424], [6.618, -16.666, 21.818], [8.141, -17.527, 18.806], [4.804, -15.616, 20.375], [4.558, -13.388, 21.531], [6.672, -14.599, 18.883], [3.003, -12.522, 19.648], [2.817, -10.335, 21.023], [5.083, -11.384, 18.435], [0.908, -9.046, 19.697], [1.205, -7.165, 21.398], [2.825, -8.073, 18.214], [8.497, -15.573, 20.442], [8.35, -13.451, 21.838], [9.878, -14.252, 18.65], [6.486, -12.345, 20.266], [6.418, -10.159, 21.591], [8.503, -11.394, 19.003], [3.21, -11.447, 16.95], [-0.477, -9.307, 16.944], [-4.139, -7.172, 16.839], [4.573, -9.018, 17.007], [0.959, -6.938, 17.209], [-2.719, -4.808, 16.802], [5.986, -6.614, 16.936], [2.332, -4.469, 16.993], [-1.369, -2.39, 16.824], [7.38, -4.269, 16.991], [3.646, -2.095, 16.847], [-0.045, 0.022, 17.012], [0.686, -11.559, 16.112], [-3.013, -9.424, 16.107], [4.369, -13.671, 16.104], [2.069, -9.152, 16.088], [-1.582, -7.044, 16.169], [5.74, -11.279, 16.145], [3.434, -6.777, 16.079], [-0.199, -4.671, 16.177], [7.116, -8.893, 16.14], [4.848, -4.354, 16.117], [1.147, -2.234, 16.114], [8.504, -6.507, 16.114], [2.529, -12.609, 14.617], [-1.149, -10.485, 14.617], [-4.828, -8.362, 14.617], [3.908, -10.22, 14.617], [0.23, -8.096, 14.617], [-3.448, -5.972, 14.617], [5.287, -7.831, 14.617], [1.609, -5.707, 14.617], [-2.069, -3.584, 14.617], [6.667, -5.442, 14.617], [2.988, -3.318, 14.617], [-0.69, -1.194, 14.617], [5.517, -3.185, 13.868], [1.839, -1.062, 13.868], [9.195, -5.309, 13.868], [1.379, -10.352, 13.868], [-2.299, -8.229, 13.868], [5.057, -12.476, 13.868], [2.759, -7.963, 13.868], [-0.92, -5.84, 13.868], [6.437, -10.087, 13.868], [4.138, -5.574, 13.868], [0.46, -3.451, 13.868], [7.816, -7.698, 13.868], [7.356, -4.247, 12.3], [3.678, -2.124, 12.3], [0.0, 0.0, 12.3], [3.218, -11.414, 12.3], [-0.46, -9.291, 12.3], [-4.138, -7.167, 12.3], [4.598, -9.025, 12.3], [0.92, -6.902, 12.3], [-2.759, -4.778, 12.3], [5.977, -6.636, 12.3], [2.299, -4.513, 12.3], [-1.379, -2.389, 12.3], [4.828, -4.38, 11.535], [1.149, -2.256, 11.535], [8.506, -6.503, 11.535], [0.69, -11.547, 11.535], [-2.988, -9.423, 11.535], [4.368, -13.67, 11.535], [2.069, -9.158, 11.535], [-1.609, -7.034, 11.535], [5.747, -11.281, 11.535], [3.448, -6.769, 11.535], [-0.23, -4.645, 11.535], [7.126, -8.892, 11.535], [6.667, -5.442, 9.958], [2.988, -3.318, 9.958], [-0.69, -1.194, 9.958], [2.529, -12.609, 9.958], [-1.149, -10.485, 9.958], [-4.828, -8.362, 9.958], [3.908, -10.22, 9.958], [0.23, -8.096, 9.958], [-3.448, -5.972, 9.958], [5.287, -7.831, 9.958], [1.609, -5.707, 9.958], [-2.069, -3.584, 9.958], [4.138, -5.574, 9.198], [0.46, -3.451, 9.198], [7.816, -7.698, 9.198], [5.517, -3.185, 9.198], [1.839, -1.062, 9.198], [9.195, -5.309, 9.198], [1.379, -10.352, 9.198], [-2.299, -8.229, 9.198], [5.057, -12.476, 9.198], [2.759, -7.963, 9.198], [-0.92, -5.84, 9.198], [6.437, -10.087, 9.198], [5.977, -6.636, 7.667], [2.299, -4.513, 7.667], [-1.379, -2.389, 7.667], [7.356, -4.247, 7.667], [3.678, -2.124, 7.667], [0.0, 0.0, 7.667], [3.218, -11.414, 7.667], [-0.46, -9.291, 7.667], [-4.138, -7.167, 7.667], [4.598, -9.025, 7.667], [0.92, -6.902, 7.667], [-2.759, -4.778, 7.667], [3.448, -6.769, 7.0], [-0.23, -4.645, 7.0], [7.126, -8.892, 7.0], [4.828, -4.38, 7.0], [1.149, -2.256, 7.0], [8.506, -6.503, 7.0], [0.69, -11.547, 7.0], [-2.988, -9.423, 7.0], [4.368, -13.67, 7.0], [2.069, -9.158, 7.0], [-1.609, -7.034, 7.0], [5.747, -11.281, 7.0]]}}], "notes_on_the_results": {"notes": ["in the first cell, the atoms of the sheet's lowest plane lie from 1.24 to 2.06 Å over the contact's top plane, and the barriers are means over places that differ by up to 0.40 eV", "in the second cell, the atoms of the sheet's lowest plane lie from 1.24 to 2.06 Å over the contact's top plane, and the barriers are means over places that differ by up to 0.40 eV", "a bond in the sheet has changed by over 10%, so the barriers only say where the free sheet's edges would lie"]}, "run_times": ["starting structure from the learned potential PET-MAD, 2 runs (132 to 156 atoms): 109 to 116 s each on 16 vCPUs (Intel Xeon).", "r²SCAN+rVV10 relaxation in our DFT code, 2 runs (132 to 156 atoms): 1,375 to 1,709 s each on 60 vCPUs (AMD EPYC).", "r²SCAN+rVV10 single point in our DFT code, 2 runs (132 to 156 atoms): 231 to 378 s each on 60 vCPUs (AMD EPYC).", "r²SCAN+rVV10 single points on the whole and its two parts in our DFT code, 2 runs (132 to 156 atoms): 244 to 717 s each on 60 vCPUs (AMD EPYC)."]}